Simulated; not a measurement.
{"formula": "La5Al2Ge", "space_group": "I4/mcm", "property": "magnetic moments under pressure", "method": {"name": "r²SCAN, from cells of slightly less and more volume with the shape and atoms relaxed, at 0 K", "program": "dft", "known_error": "In our tests of r²SCAN on three strongly magnetic metals, the net moment's fall with pressure was within 12% of the measured one in two of them, but three times too small in YFe₂, and in 29 crystals whose d ln m/d ln V was 1 or more, another meta-GGA found no magnetic order in half, and typically differed by a factor of two in the rest."}, "caution": "The crystal's structure or ground state is in some doubt; see the notes after the results.", "values": {"log_moment_slope_with_log_volume": 9.54, "hydrostatic_bulk_modulus_GPa": 46.0}, "structure": {"cell": {"a": 8.584, "c": 13.017}, "sites": [["La", "4c", 0, 0, 0], ["La", "16l", 0.1739, 0.6739, 0.1537], ["Al", "8h", 0.3834, 0.8834, 0], ["Ge", "4a", 0, 0, 0.25]], "relaxed_in": "r²SCAN", "starting_structure": "a calculated one from the Alexandria database"}, "ground_state": {"method": "r²SCAN", "program": "dft", "energy_above_hull_meV_per_atom": 36, "magnetic_order": "ferrimagnetic", "kind_of_order_is_decided_in_this_method": false}, "notes_on_the_results": {"notes": ["With 2% less and more volume (steps of 0.02 in ln V), and the shape and atoms relaxed, in the same magnetic order, the pressure changes by +0.96 and −0.88 GPa, which is a bulk modulus of 46.0 GPa. Each 1% of volume changes a by 0.27% and c by 0.46%.", "The integral of the spin density's size, which is 0.11 μB per atom, changes by −17.70% when squeezed and by +20.45% when stretched, so d ln m/d ln V is 9.54. The net moment changes by +0.060 and −0.088 μB per formula unit.", "The remaining notes are on the crystal's structure and ground state.", "The magnetic order is undecided, since the lowest states are too close to rank with confidence. DFT often gives a metal weak moments that the real one lacks, so this one's may not be real."]}, "run_times": {"this_property": ["r²SCAN relaxation in a fixed cell, 7 runs (16 atoms, 200 k-points, spin-polarised): from 46 s (1 step) to 2.7 min (3 steps) on 16 vCPUs (AMD EPYC), summing to 11 min."]}}